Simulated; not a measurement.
{"formula": "Sr3Ga3Al2", "space_group": "Pnma", "property": "relaxed structure and formation energy", "method": {"name": "r²SCAN", "program": "dft", "known_error": "On alloys and other crystals with few anions or none in our tests, it missed measured formation enthalpies by 0.05 eV per atom and volumes by 1.5% on average. Its competing phases and elements may have used any of our builds. Put on one zero, their energies agreed within 0.13 meV per atom in nine of ten, but about one magnetic run in fifty ended in another state."}, "notes": ["A learned potential took the relaxation's first steps, and DFT finished it. No distortion of lower symmetry was looked for, except any that an order of spins or orbitals brings, so the crystal may be unstable against one.", "The hull is built from a list of measured and predicted phases of these elements, in the same method. Most of those were relaxed by a learned potential and then loosely by DFT, which in a few left the potential's cell as it was.", "The states at the Fermi level are averaged over about 0.1 eV.", "A label such as Sr1 counts that element's sites, in the structure's order.", "The formation energy is relative to fcc Sr (ferromagnetic in r²SCAN, unlike the real metal; the moments lower that metal by about 8 meV per Sr atom), α-Ga and fcc Al."], "structure": {"cell": {"a": 8.563, "b": 15.535, "c": 6.327}, "sites": [["Sr", "4c", 0.1888, 0.25, 0.0991], ["Sr", "8d", 0.0424, 0.1094, 0.6274], ["Ga", "4c", 0.3317, 0.25, 0.5778], ["Ga", "8d", 0.187, 0.0372, 0.1224], ["Al", "8d", 0.1045, 0.5966, 0.8883]], "relaxed_in": "r²SCAN", "before_relaxation": {"source": "a calculated one from the Alexandria database", "space_group": "Pnma", "cell": {"a": 8.597, "b": 15.678, "c": 6.337}, "sites": [["Sr", "4c", 0.1874, 0.25, 0.1023], ["Sr", "8d", 0.0418, 0.1098, 0.6266], ["Ga", "4c", 0.3315, 0.25, 0.583], ["Ga", "8d", 0.1867, 0.037, 0.1207], ["Al", "8d", 0.1046, 0.5981, 0.8884]]}}, "values": {"formation_energy_eV_per_atom": -0.441, "energy_above_hull_meV_per_atom": 35, "cohesive_energy_eV_per_atom": 3.08, "band_gap_eV": 0.0, "states_at_fermi_level_per_eV_per_atom": 0.42, "unenhanced_sommerfeld_coefficient_mJ_per_K2_per_mol_of_atoms": 0.99, "density_g_per_cm3": 4.15, "volume_Å3_per_atom": 26.31, "magnetic_order": "none", "dimensions_of_bonding": 3, "is_polar": false, "nearest_neighbours_Å": {"Ga–Al": 2.62, "Sr–Ga": 3.25}, "neighbours": {"Sr1": "5 Ga at 3.26 to 3.52 Å, 4 Al (2 at 3.46 and 2 at 3.49 Å) and 6 Sr (2 at 3.91, 2 at 4.00 and 2 at 4.19 Å)", "Sr2": "7 Ga at 3.25 to 3.61 Å, 4 Al at 3.32 to 3.64 Å and 4 Sr at 3.83 to 4.19 Å", "Ga1": "2 Al at 2.72 Å (122° apart) and 7 Sr at 3.26 to 3.52 Å", "Ga2": "3 Al (1 at 2.62, 1 at 2.65 and 1 at 2.66 Å), 6 Sr at 3.25 to 3.61 Å and 2 Ga at 3.54 Å", "Al": "4 Ga at 2.62 to 2.72 Å and 6 Sr at 3.32 to 3.64 Å"}, "shortest_distances_of_other_pairs_Å": {"Al–Al": 3.77}, "lowest_mixture_of_other_formulas": [{"formula": "Sr3Ga2Al3", "space_group": "P6_3/mmc", "share_of_atoms": 0.667, "formation_energy_eV_per_atom": -0.426, "structure_is_by_analogy": true}, {"formula": "SrGa2", "space_group": "P6/mmm", "share_of_atoms": 0.264, "formation_energy_eV_per_atom": -0.602, "structure_is_from": "the Materials Project"}, {"formula": "Sr8Ga7", "space_group": "P2_13", "share_of_atoms": 0.069, "formation_energy_eV_per_atom": -0.481, "structure_is_from": "the Materials Project"}], "energy_above_that_mixture_meV_per_atom": 35}, "notes_on_the_results": {"notes": ["Another structure of this formula, one from Alexandria in space group Cmcm, lies 19 meV per atom below the crystal. That structure has a formation energy of −0.460 eV per atom and 25.8 Å³ per atom, and is listed with 16 atoms in its primitive cell. On its own mesh of k-points, that structure's gap is zero in r²SCAN.", "No lower state came from starting with parallel or opposed spins."]}, "run_times": {"relaxation_and_ground_state": ["The learned potential PET-MAD, first guess at the structure, which DFT may not use (32 atoms): 14 s on 4 vCPUs (AMD EPYC).", "r²SCAN single point (32 atoms, 12 k-points, spin-polarised): 83 s on 4 vCPUs (Intel Xeon).", "r²SCAN single point, 12 runs: from 14 s (32 atoms, 40 k-points, light settings) to 98 s (64 atoms, 20 k-points, spin-polarised, light settings) on 16 vCPUs (Intel Xeon), summing to 9.9 min.", "r²SCAN relaxation (32 atoms, 48 k-points, 5 steps): 43 s on 16 vCPUs (Intel Xeon).", "r²SCAN single point with band energies (32 atoms, 60 k-points, bands at 86 k-points): 64 s on 16 vCPUs (Intel Xeon).", "Together these used 3.2 vCPU-hours."]}}